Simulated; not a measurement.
{"formula": "Pd5Pt6Sb", "space_group": "Immm", "property": "electric field gradients and quadrupole couplings", "method": {"name": "r²SCAN", "program": "our DFT code", "known_error": "These runs use's own PAW data, which differ from the ground state's."}, "notes": ["The gradients are for atoms at rest. Vzz is the tensor's principal value of largest size. A coupling is the size of eQVzz/h, for the isotope's tabulated quadrupole moment Q (Stone, IAEA, INDC(NDS)-0833, 2021). A site's number counts its element's sites in the structure's order.", "Spin–orbit coupling is left out, which can move the gradients at and beside Pt and Sb. In our tests it moved some heavy elements' by next to nothing, and Bi's in Bi₂Se₃ by over half."], "caution": "Some of these results are doubtful; see the notes after them.", "structure": {"cell": {"a": 3.982, "b": 7.982, "c": 11.681}, "sites": [["Pd", "2a", 0, 0, 0], ["Pd", "4i", 0, 0, 0.3339], ["Pd", "4j", 0.5, 0, 0.1668], ["Pt", "4h", 0, 0.2546, 0.5], ["Pt", "8l", 0, 0.2498, 0.1674], ["Sb", "2d", 0.5, 0, 0.5]], "relaxed_in": "r²SCAN", "starting_structure": "a calculated one from the Alexandria database"}, "values": {"sites": {"Pd1": {"Vzz_1e21_V_per_m2": 2.74, "asymmetry": 0.31, "isotope": "105Pd", "quadrupole_coupling_size_MHz": 43.7, "highest_NQR_line_MHz": 12.9}, "Pd2": {"Vzz_1e21_V_per_m2": -4.07, "asymmetry": 0.18, "isotope": "105Pd", "quadrupole_coupling_size_MHz": 65.0, "highest_NQR_line_MHz": 19.4}, "Pd3": {"Vzz_1e21_V_per_m2": 1.9, "asymmetry": 0.35, "isotope": "105Pd", "quadrupole_coupling_size_MHz": 30.3, "highest_NQR_line_MHz": 8.87}, "Pt1": {"Vzz_1e21_V_per_m2": -6.29, "asymmetry": 0.49, "Vzz_axis": "along c"}, "Pt2": {"Vzz_1e21_V_per_m2": 5.77, "asymmetry": 0.33, "Vzz_axis": "along its bonds to Pd and Sb"}, "Sb": {"Vzz_1e21_V_per_m2": -2.49, "asymmetry": 0.19, "isotope": "121Sb", "quadrupole_coupling_size_MHz": 32.7, "highest_NQR_line_MHz": 9.75}}}, "ground_state": {"method": "r²SCAN", "program": "our DFT code", "energy_above_hull_meV_per_atom": 41, "magnetic_order": "none"}, "notes_on_the_results": {"notes": ["By Löwdin's projections in our DFT code, Pt1's d orbitals hold 9.04 electrons, and dxy + dx²−y² − (dxz + dyz)/2 − dz² is +0.02, with z along the axis of Vzz; Pt2's d orbitals hold 9.02 electrons, and dxy + dx²−y² − (dxz + dyz)/2 − dz² is 0.00, with z along the axis of Vzz. These counts move charge from anions to cations, so they compare only between sites with like neighbours, and to about 0.03 electron. A positive imbalance makes Vzz more positive, but uneven p orbitals, which aren't counted, often outweigh it.", "The gradient at Pd1, Pd2, Pd3, Pt1 and Pt2 is what is left of large parts that cancel. In our repeats of gradients over 0.3 × 10²¹ V/m² that passed our other checks, our DFT code's and VASP's sizes differed by over a quarter at 3 of 36 sites of Pd.", "At Pd1, Pd2, Pd3 and Sb, a coarser mesh of k-points may change the gradient by up to a quarter, or by 0.04 × 10²¹ V/m² where it is small.", "We haven't compared a gradient at Pt1 and Pt2 with measurement, so the known error doesn't cover it."]}, "run_times": {"this_property": ["Our DFT code, r²SCAN single point with electric field gradients (12 atoms, 1,080 k-points): 88 s on 4 vCPUs (Intel Xeon).", "Our DFT code, r²SCAN single point with electric field gradients on a coarser k-mesh as a check (12 atoms, 540 k-points): 2.5 min on 4 vCPUs (Intel Xeon).", "Our DFT code, r²SCAN single point (12 atoms, 540 k-points): 22 s on 16 vCPUs (Intel Xeon).", "Together these used 22 vCPU-minutes."]}}